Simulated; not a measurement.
{"formula": "Ba2BePuS5", "space_group": "Cmc2_1", "property": "relaxed structure and formation energy", "method": {"name": "r²SCAN+rVV10", "program": "dft", "known_error": "On compounds of Pa to Cm in our tests, with or without rVV10, it missed over 50 measured formation enthalpies by 0.07 to 0.08 eV per atom and 147 volumes by 2.2% on average."}, "notes": ["A learned potential took the relaxation's first steps, and DFT finished it. No distortion of lower symmetry was looked for, except any that an order of spins or orbitals brings, so the crystal may be unstable against one.", "The values with spin–orbit coupling rest on a further run, with no atom moved and the spins started along c. All the others leave it out. With Pa to Cm we haven't tested the coupling's effect on the formation energy against measurement, and it can differ much between functionals and between programs.", "The hull is built from a list of measured and predicted phases of these elements, in the same method. Most of those were relaxed by a learned potential and then loosely by DFT, which in a few left the potential's cell as it was.", "In our tests the cohesive energies of Th to Cm missed by up to 1 eV per atom.", "The density takes Pu's mass number as 244.", "A label such as Ba1 counts that element's sites, in the structure's order.", "Our list of phases has no other structure of this formula, so none was compared.", "A partly filled 5f shell has several states in r²SCAN, and a calculation can end in one that is up to 0.1 eV per atom above the lowest, with another gap and another ranking of the magnetic orders.", "The moments on plutonium are the spins alone, without the orbital moment, which opposes the spin and is usually as large or larger. The real moments on plutonium, and their order, may be quite different, or they may vanish. With five 5f electrons plutonium's real moment is about 1 μB at most, and with six it is zero, so a larger spin here doesn't mean a larger real moment.", "Plutonium has no stable isotope, so this crystal is radioactive.", "With spin–orbit coupling a gap in r²SCAN+rVV10 is usually too narrow, so it needn't be nearer the real one than the gap without.", "r²SCAN+rVV10 can choose the wrong magnetic order, or give one to a crystal that really has none."], "caution": "Some of these results are doubtful; see the notes after them.", "values": {"formation_energy_eV_per_atom": -1.954, "energy_above_hull_meV_per_atom": 45, "cohesive_energy_eV_per_atom": 5.0, "band_gap_eV": 0.7, "gap_is_direct": false, "least_direct_gap_eV": 0.89, "density_g_per_cm3": 5.02, "volume_Å3_per_atom": 25.27, "magnetic_order": "ferromagnetic", "kind_of_order_is_decided_in_this_method": false, "net_moment_μB_per_formula_unit": 4.0, "formation_energy_with_spin_orbit_eV_per_atom": -1.964, "band_gap_with_spin_orbit_eV": 0.49, "dimensions_of_bonding": 3, "is_polar": true, "nearest_neighbours_Å": {"Be–S": 2.02, "Pu–S": 2.6, "Ba–S": 3.05}, "neighbours": {"Ba1": "8 S at 3.07 to 3.61 Å [1 more S at 4.21 Å]", "Ba2": "8 S at 3.05 to 3.52 Å", "Be": "4 S (1 at 2.02, 1 at 2.17 and 2 at 2.35 Å) [BeS₄ tetrahedron, uneven bonds, angles 104 to 120°]", "Pu": "6 S at 2.60 to 2.75 Å [PuS₆ octahedron, angles 82 to 98°]", "S1": "2 Be at 2.35 Å (120° apart), 1 Pu at 2.66 Å and 2 Ba at 3.52 and 3.61 Å", "S2": "2 Pu at 2.71 Å (98° apart) and 3 Ba (1 at 3.26 and 2 at 3.27 Å)", "S3": "1 Be at 2.17 Å, 2 Pu at 2.75 Å and 3 Ba (2 at 3.41 and 1 at 3.42 Å)", "S4": "1 Pu at 2.60 Å and 4 Ba at 3.14 Å", "S5": "1 Be at 2.02 Å and 4 Ba (2 at 3.05 and 2 at 3.07 Å)"}, "shortest_distances_of_other_pairs_Å": {"Be–Pu": 3.37, "Ba–Be": 3.67}, "lowest_mixture_of_other_formulas": [{"formula": "Ba4PuS6", "space_group": "R-3c", "share_of_atoms": 0.524, "formation_energy_eV_per_atom": -2.31, "structure_is_by_analogy": true}, {"formula": "BaPu2S5", "space_group": "P2_1/c", "share_of_atoms": 0.254, "formation_energy_eV_per_atom": -2.024, "structure_is_by_analogy": true}, {"formula": "BeS", "space_group": "F-43m", "share_of_atoms": 0.222, "formation_energy_eV_per_atom": -1.237, "structure_is_from": "the Materials Project"}], "energy_above_that_mixture_meV_per_atom": 45}, "structure": {"cell": {"a": 4.079, "b": 17.334, "c": 12.863}, "sites": [["Ba", "4a", 0, 0.1151, 0], ["Ba", "4a", 0, 0.1237, 0.3542], ["Be", "4a", 0, 0.4408, 0.2754], ["Pu", "4a", 0, 0.1906, 0.6647], ["S", "4a", 0, 0.0383, 0.6893], ["S", "4a", 0, 0.3024, 0.0266], ["S", "4a", 0, 0.318, 0.3072], ["S", "4a", 0, 0.3406, 0.6755], ["S", "4a", 0, 0.4998, 0.4109]], "relaxed_in": "r²SCAN+rVV10", "before_relaxation": {"source": "a calculated one from the Alexandria database", "space_group": "Cmc2_1", "cell": {"a": 4.084, "b": 17.63, "c": 13.038}, "sites": [["Ba", "4a", 0, 0.1177, 0], ["Ba", "4a", 0, 0.1219, 0.3563], ["Be", "4a", 0, 0.4369, 0.2755], ["Pu", "4a", 0, 0.1921, 0.6677], ["S", "4a", 0, 0.0435, 0.6926], ["S", "4a", 0, 0.3036, 0.0308], ["S", "4a", 0, 0.3163, 0.308], ["S", "4a", 0, 0.3405, 0.6767], ["S", "4a", 0, 0.4967, 0.4092]]}}, "notes_on_the_results": {"notes": ["Through its 8 S, Ba1 shares faces with 3 Ba, edges with 3 Ba, 2 Be and 3 Pu, and corners with 4 Ba, 2 Be and 3 Pu. Through its 8 S, Ba2 shares faces with 3 Ba, edges with 3 Ba, 2 Be and 3 Pu, and corners with 4 Ba, 1 Be and 3 Pu. Through its 4 S, Be shares edges with 4 Ba and 2 Pu, and corners with 3 Ba and 2 Be (Be–S–Be 120°). Through its 6 S, Pu shares edges with 6 Ba, 2 Be and 2 Pu, and corners with 6 Ba.", "The formation energy is relative to bcc Ba, hcp Be, distorted δ-Pu (not its usual form, antiferromagnetic in r²SCAN+rVV10, unlike the real metal) and orthorhombic S₈.", "The magnetic order is undecided, since the lowest states are too close to rank with confidence.", "The gap depends on the order: in r²SCAN+rVV10 and on the same k-points, another state, with opposed spins and no net moment, has a gap that is 0.07 eV wider.", "The band gap is indirect, from Γ to a point near k = (0.5, 0, 0). Both edges of the gap belong to the majority spin. The least direct gap within one spin lies at the zone-boundary point k = (0.5, 0.5, 0). r²SCAN puts the filled 5f levels of plutonium too high and the empty ones too low, so the real gap may be much wider than r²SCAN's. Here k is in the reciprocal axes of the conventional cell."]}, "run_times": {"relaxation_and_ground_state": ["The learned potential PET-OMat, first guess at the structure, which DFT may not use (18 atoms): 6 s on 4 vCPUs (AMD EPYC).", "r²SCAN+rVV10 single point (18 atoms, 24 k-points, spin-polarised): 3.1 min on 4 vCPUs (Intel Xeon).", "r²SCAN+rVV10 single point, 12 runs (spin-polarised): from 45 s (18 atoms, 81 k-points, light settings) to 5.7 min (36 atoms, 40 k-points, light settings) on 16 vCPUs, summing to 26 min.", "r²SCAN+rVV10 relaxation (18 atoms, 81 k-points, spin-polarised, 8 steps): 7.8 min on 16 vCPUs (Intel Xeon).", "r²SCAN+rVV10 single point with band energies, 3 runs (18 atoms, spin-polarised): from 95 s (24 k-points, bands at 18 k-points) to 4.2 min (120 k-points, bands at 26 k-points) on 16 vCPUs (Intel Xeon), summing to 9.4 min.", "r²SCAN+rVV10+SOC single point with band energies, 2 runs (18 atoms, 24 k-points): 4.3 min (bands at 18 k-points) and 21 min (with a search for the band edges over many further k-points) on 16 vCPUs (Intel Xeon).", "Together these used 18 vCPU-hours."]}}